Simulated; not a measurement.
{"material": "P6₃/mmc MnSb(10-10) on Pm-3m HfRu(110)", "family": "joints between two conductors", "design": {"substrate": "HfRu", "film": "MnSb", "fit": 1}, "method": "One abrupt interface between two stoichiometric slabs in vacuum, at 0 K, with the film strained to the substrate. Indices are on the axes of each space group's standard setting. Each crystal was relaxed beforehand in r²SCAN+rVV10 in VASP. The learned potential PET-MAD ranked its faces and endings, and with D3 chose the arrangement, and but for magnetic metals and some other magnets set the film's thinning and inner displacements and each slab's far face, which DFT holds as they are. r²SCAN+rVV10 in our DFT code (PAW, 480 eV, dipole correction) relaxed up to 6 Å on each side of the interface, and the same atoms of each slab alone, for up to three pairs of endings. The values are those of the pair with the highest work of separation less the cost of its two cuts, which is the potential's less what the bare slabs gain in DFT.", "check_against_measurements": {"summary": "The works were compared with published values for 30 pairs. The 6 pairs of solid elements, whose values rest on estimated surface energies, were 0.27 J/m² off (root mean square), but the 24 of a metal on a carbide, nitride or boride, mostly measured as liquid drops and then raised by 28% (the median by which the solid metals' calculated surface energies exceed their liquids' measured surface tensions), were 1.3 J/m² too high on average, and their differences hardly beat predicting none (1.15 against 1.26 J/m²). The work functions of 41 faces, nearly all of elements, were 0.31 eV off, and 0.11 eV too low on average. Works between other compounds, and the distance, are unchecked. About a fifth of the library was added after this comparison: most of its magnets, ordered alloys and semimetals, every crystal of over 24 atoms, and those with Pr, Nd or a noble gas.", "properties": {"work of separation": {"bar": "missed, with an error in a change of 1.18 J/m², against a bar of 0.45 and 1.44 for predicting no change", "least_change_taken_as_resolved": "1.45 J/m²"}, "contact potential": {"bar": "missed, with an error in a change of 0.41 eV, against a bar of 0.30 and 0.82 for predicting no change", "least_change_taken_as_resolved": "0.45 eV"}}}, "warnings": ["r²SCAN often makes a magnetic metal's moments too large, as it may MnSb's.", "Nothing tests how far the two crystals would react in time, or whether this interface could be grown. Other faces, endings or oxygen contents can give very different values."], "substrate": {"formula": "HfRu", "space_group": "Pm-3m", "lattice_lengths_A": [3.219, 3.219, 3.219], "face": "(110)", "cells_in_the_ending": 1, "outer_planes_before_relaxing": "HfRu, HfRu at 2.3 Å", "on_the_relaxed_bare_face": "each element's outermost atom lies at a depth of 0.0 Å for Hf and 0.2 Å for Ru", "bare_work_function_eV": 4.48}, "film": {"formula": "MnSb", "space_group": "P6_3/mmc", "lattice_lengths_A": [4.125, 4.125, 5.763], "face": "(10-10)", "cells_in_the_ending": 1, "outer_planes_before_relaxing": "Sb, Mn₂ at 1.2 Å, Sb at 2.4 Å", "on_the_relaxed_bare_face": "each element's outermost atom lies at a depth of 0.0 Å for Sb and 1.3 Å for Mn", "note": "The lattice lengths are the unstrained crystal's, and the bare levels the strained film's.", "bare_work_function_eV": 4.75}, "fit": "2 cells of MnSb(10-10) on 3 of HfRu(110), with [0001] along [1-11], in 44.0 Å² and 68 atoms; the film is strained by −3.2% and −4.4% in the plane and +4.2% along its normal", "values": {"work_of_separation_J_per_m2": 2.41, "shortest_distance_across_A": 2.58, "contact_potential_eV": 0.27}, "standard_errors": {}, "definitions": {"work_of_separation_J_per_m2": "The energy to part the interface into two relaxed slabs, with the film still strained.", "shortest_distance_across_A": "The shortest distance between an atom of the substrate and one of the film.", "contact_potential_eV": "The film's work function less the substrate's, on the bare faces that join."}, "search": ["the learned potential PET-MAD, with D3's dispersion, relaxed 32 placings, and has a work of separation of 2.83 J/m² for this one", "HfRu ends, before relaxing and in one cell of its face, in HfRu, HfRu at 2.3 Å", "MnSb ends, before relaxing and in one cell of its face, in Sb, Mn₂ at 1.2 Å, Sb at 2.4 Å", "the potential has no spin, and was given V in place of Mn", "in the search, magnetic MnSb kept its bulk's structure throughout"], "other_endings": [], "bonding": "shortest distance across 2.58 Å (Sb–Ru, the film's atom first); contacts within 1.17 times their covalent radii and 0.7 Å of both atoms' shortest: Sb–Ru 4.5 per nm² at 2.58 Å, Sb–Hf 9.1 per nm² at 2.97–3.00 Å, Mn–Ru 4.5 per nm² at 3.19–3.20 Å, Mn–Hf 9.1 per nm² at 3.21–3.43 Å", "magnetism": ["bulk MnSb is ferromagnetic, with 3.8 µB on Mn and 3.7 µB for each formula unit, which came lowest from 6 collinear starts in VASP's r²SCAN before it was relaxed, by 80 meV for each magnetic atom; longer and non-collinear orders weren't tried, and the real crystal's may differ", "in our DFT code's spheres, which differ from VASP's, its magnetic atoms nearest the interface have 3.5 to 3.7 µB on Mn, against 3.8 µB on Mn at the bare face; inside the slab they have 3.6 to 3.7 µB on Mn", "with spins started as in the bulk, the joined cell has 56.8 µB, and its parts 57.6"], "moments_of_the_structures_atoms_bohr_magnetons": [-0.0, -0.01, 0.0, -0.01, 0.0, -0.02, -0.0, -0.02, 0.0, -0.0, -0.02, 0.01, 0.0, -0.02, 0.0, -0.01, 0.0, -0.01, -0.0, -0.0, 0.0, -0.01, -0.03, -0.04, 0.0, -0.02, 0.0, -0.01, 0.0, -0.01, -0.0, -0.02, -0.01, -0.01, -0.02, 0.01, -0.19, 3.84, 3.84, -0.16, -0.16, 3.65, 3.65, -0.16, -0.16, 3.63, 3.66, -0.15, -0.15, 3.73, 3.73, -0.08, -0.19, 3.84, 3.84, -0.16, -0.16, 3.66, 3.66, -0.16, -0.16, 3.66, 3.63, -0.15, -0.15, 3.52, 3.52, -0.08], "structure": {"cell_A": [[3.219, 4.553, 0.0], [-6.439, 4.553, 0.0], [0.0, 0.0, 40.32]], "symbols": "Hf Ru Hf Ru Hf Ru Hf Ru Hf Ru Hf Ru Hf Ru Hf Ru Hf Ru Hf Ru Hf Ru Hf Ru Hf Ru Hf Ru Hf Ru Hf Ru Hf Ru Hf Ru Sb Mn Mn Sb Sb Mn Mn Sb Sb Mn Mn Sb Sb Mn Mn Sb Sb Mn Mn Sb Sb Mn Mn Sb Sb Mn Mn Sb Sb Mn Mn Sb", "substrate_atoms": 36, "positions_from_the_learned_potential_A": [[-3.21, 6.83, 6.55], [-1.6, 4.55, 6.77], [-3.22, 4.55, 8.84], [-1.61, 6.83, 8.89], [-3.22, 6.83, 11.17], [-1.61, 4.55, 11.17], [-3.22, 4.55, 13.45], [-1.61, 6.83, 13.44], [-3.23, 6.82, 15.76], [-1.61, 4.56, 15.73], [-3.16, 4.66, 18.15], [-1.58, 6.78, 17.84], [0.01, 2.28, 6.55], [-4.82, 4.55, 6.77], [-6.44, 4.55, 8.84], [-4.83, 6.83, 8.89], [-0.0, 2.28, 11.17], [-4.83, 4.55, 11.17], [-0.0, 0.0, 13.45], [1.61, 2.28, 13.44], [0.01, 2.29, 15.76], [-4.83, 4.56, 15.76], [0.0, 0.01, 18.03], [1.61, 2.28, 17.96], [-3.21, 2.28, 6.55], [1.62, 4.55, 6.77], [0.0, 4.55, 8.84], [-1.61, 2.27, 8.89], [-3.22, 2.28, 11.17], [1.61, 4.55, 11.17], [-0.0, 4.55, 13.45], [-1.61, 2.28, 13.44], [-3.22, 2.28, 15.75], [1.61, 4.55, 15.76], [-0.06, 4.45, 18.15], [-1.64, 2.33, 17.84], [1.61, 2.28, 33.77], [-0.81, 2.28, 32.53], [0.8, 4.55, 32.53], [-0.0, 6.83, 31.29], [-0.0, 3.41, 30.05], [-2.42, 3.41, 28.81], [-0.81, 5.69, 28.81], [1.61, 5.69, 27.57], [1.61, 2.28, 26.33], [-0.81, 2.28, 25.09], [0.8, 4.55, 25.09], [-0.0, 6.83, 23.85], [-0.0, 3.41, 22.6], [0.8, 1.14, 21.36], [2.41, 3.41, 21.36], [1.61, 5.69, 20.12], [-1.61, 4.55, 33.77], [-4.03, 4.55, 32.53], [-2.42, 6.83, 32.53], [3.22, 4.55, 31.29], [-3.22, 5.69, 30.05], [0.8, 1.14, 28.81], [2.41, 3.41, 28.81], [-1.61, 7.97, 27.57], [-1.61, 4.55, 26.33], [-4.03, 4.55, 25.09], [-2.42, 6.83, 25.09], [3.22, 4.55, 23.85], [-3.22, 5.69, 22.6], [-2.42, 3.41, 21.36], [-0.81, 5.69, 21.36], [-1.61, 7.97, 20.12]], "relaxed_positions_A": [[-3.21, 6.83, 6.55], [-1.6, 4.55, 6.77], [-3.22, 4.55, 8.84], [-1.61, 6.83, 8.89], [-3.22, 6.83, 11.17], [-1.61, 4.55, 11.17], [-3.22, 4.55, 13.45], [-1.62, 6.83, 13.43], [-3.23, 6.82, 15.74], [-1.61, 4.55, 15.71], [-3.19, 4.62, 18.09], [-1.59, 6.76, 17.83], [0.01, 2.28, 6.55], [-4.82, 4.55, 6.77], [-6.44, 4.55, 8.84], [-4.83, 6.83, 8.89], [0.0, 2.28, 11.17], [-4.83, 4.55, 11.17], [-0.0, -0.0, 13.45], [1.61, 2.28, 13.43], [0.01, 2.28, 15.74], [-4.83, 4.55, 15.72], [-0.0, -0.0, 18.02], [1.61, 2.28, 17.97], [-3.21, 2.28, 6.55], [1.62, 4.55, 6.77], [0.0, 4.55, 8.84], [-1.61, 2.27, 8.89], [-3.22, 2.28, 11.17], [1.61, 4.55, 11.17], [-0.0, 4.55, 13.45], [-1.6, 2.27, 13.43], [-3.22, 2.28, 15.71], [1.61, 4.56, 15.72], [-0.03, 4.48, 18.09], [-1.63, 2.34, 17.83], [1.61, 2.28, 33.47], [-0.8, 2.28, 32.23], [0.8, 4.55, 32.23], [0.0, 6.83, 30.99], [0.0, 3.42, 29.75], [-2.41, 3.42, 28.51], [-0.8, 5.69, 28.51], [1.61, 5.69, 27.27], [1.61, 2.28, 26.03], [-0.79, 2.25, 24.82], [0.83, 4.55, 24.8], [0.0, 6.83, 23.59], [0.03, 3.34, 22.4], [0.91, 1.16, 20.88], [2.31, 3.4, 20.88], [1.58, 5.83, 20.18], [-1.61, 4.55, 33.47], [-4.02, 4.55, 32.23], [-2.41, 6.83, 32.23], [3.22, 4.55, 30.99], [-3.22, 5.69, 29.75], [0.8, 1.14, 28.51], [2.41, 3.42, 28.51], [-1.61, 7.97, 27.27], [-1.61, 4.55, 26.03], [-4.05, 4.56, 24.8], [-2.43, 6.86, 24.82], [3.22, 4.55, 23.43], [-3.25, 5.77, 22.4], [-2.42, 3.5, 21.24], [-0.8, 5.6, 21.24], [-1.58, 7.83, 20.18]], "largest_force_eV_per_A": 0.07}, "run_times": ["structure search with the learned potential PET-MAD and D3 (68 atoms): 73 s on 16 vCPUs (Intel Xeon).", "r²SCAN+rVV10 relaxation of a slab in our DFT code, 3 runs (32 to 68 atoms): 114 to 1,347 s each on 16 vCPUs (Intel Xeon).", "r²SCAN+rVV10 single point of a slab in our DFT code, 3 runs (32 to 68 atoms): 71 to 1,201 s each on 16 vCPUs (Intel Xeon)."]}